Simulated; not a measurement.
{"formula": "La4Ga2Sn5", "space_group": "P2/m", "property": "Mössbauer parameters", "of": {"nucleus": "119Sn"}, "method": {"name": "r²SCAN", "program": "dft", "known_error": "In our tests its isomer shifts missed 27 measured ones by 0.12 mm/s on average, and its splittings were typically a quarter off, and too large for tin(II)."}, "notes": ["The parameters are for atoms at rest. Velocities are for the γ ray of 23.87 keV. The splitting has the sign of eQVzz, for the excited level's tabulated quadrupole moment Q of −132 mb (Stone, IAEA, INDC(NDS)-0833, 2021). A site's number counts its element's sites in the structure's order.", "The isomer shift is against CaSnO₃ or SnO₂, from the density at the nucleus by a straight line that is fitted to the measured shifts of 27 sites. How well it ranks similar crystals hasn't been tested.", "Spin–orbit coupling is left out, which can move the gradients at and beside Sn. In our tests it moved some heavy elements' by next to nothing, and Bi's in Bi₂Se₃ by over half.", "Where the asymmetry is near 1, the signs and Vzz's axis say little."], "values": {"sites": {"Sn1": {"isomer_shift_mm_per_s": 2.44, "quadrupole_splitting_mm_per_s": -2.78, "Vzz_1e21_V_per_m2": 29.9, "asymmetry": 0.88, "Vzz_axis": "at 44° to its shortest bond (to Sn)"}, "Sn2": {"isomer_shift_mm_per_s": 2.04, "quadrupole_splitting_mm_per_s": 1.45, "Vzz_1e21_V_per_m2": -16.2, "asymmetry": 0.7, "Vzz_axis": "along b"}, "Sn3": {"isomer_shift_mm_per_s": 1.98, "quadrupole_splitting_mm_per_s": 1.27, "Vzz_1e21_V_per_m2": -15.1, "asymmetry": 0.33, "Vzz_axis": "along b"}}, "mean_isomer_shift_mm_per_s": 2.1}, "structure": {"cell": {"a": 7.62, "b": 4.627, "c": 8.91, "beta": 90.34}, "sites": [["La", "2m", 0.2567, 0, 0.6093], ["La", "2m", 0.2751, 0, 0.1355], ["Ga", "2n", 0.417, 0.5, 0.3797], ["Sn", "1b", 0, 0.5, 0], ["Sn", "2n", 0.0628, 0.5, 0.3453], ["Sn", "2n", 0.3811, 0.5, 0.8698]], "relaxed_in": "r²SCAN", "starting_structure": "a calculated one from the Alexandria database"}, "ground_state": {"method": "r²SCAN", "program": "dft", "energy_above_hull_meV_per_atom": 10, "magnetic_order": "none"}, "notes_on_the_results": {"notes": ["By Löwdin's projections, Sn1's valence shell holds 1.49 s and 2.62 p electrons, of which the p orbital along the axis of Vzz holds 0.65 electrons, and the two across it 0.99 each on average; Sn2's valence shell holds 1.36 s and 2.80 p electrons, of which the p orbital along the axis of Vzz holds 1.10 electrons, and the two across it 0.85 each on average; Sn3's valence shell holds 1.34 s and 2.81 p electrons, of which the p orbital along the axis of Vzz holds 1.10 electrons, and the two across it 0.86 each on average. These counts move charge from anions to cations, so they compare only between sites with like neighbours, and to about 0.03 electron. In our tests such counts followed large changes of a gradient, but not always those of about 10%. In a few test crystals an s electron was worth about +3.6 mm/s of shift, and a p electron −0.4."]}, "run_times": {"this_property": ["r²SCAN single point with electric field gradients, 2 runs (11 atoms): 15 s (280 k-points) and 27 s (600 k-points) on 16 vCPUs (AMD EPYC).", "r²SCAN single point (11 atoms, 280 k-points): 20 s on 16 vCPUs (AMD EPYC).", "Together these used 17 vCPU-minutes."]}}